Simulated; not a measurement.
{"title": "Pb in place of Ge, by its depth in H-covered Ge(001)-2×1", "sort": "surface segregation", "process": "epitaxy on Ge from the vapour, or its doping, pretreatment or contamination", "equation": "Pb (deep) + Ge (shallow) → Pb (shallow) + Ge (deep)", "surface": "H-covered Ge(001)-2×1: rows of dimers, four to a cell. Each dangling bond bears H.", "series": [{"series": "surface segregation, as the dopant changes (crystal: Ge; face: (001)-2×1; cover: H; in a cell of four dimers)", "what_changes": "the dopant", "here": "Pb"}, {"series": "surface segregation, as the crystal changes (dopant: Pb; face: (001)-2×1; cover: H)", "what_changes": "the crystal", "here": "Ge, in a cell of four dimers"}, {"series": "surface segregation, as the cover changes (dopant: Pb; crystal: Ge; face: (001)-2×1; in a cell of four dimers)", "what_changes": "the cover", "here": "H"}, {"series": "surface segregation, as the face changes (dopant: Pb; crystal: Ge; cover: H)", "what_changes": "the face", "here": "(001)-2×1, in a cell of four dimers"}], "method": {"slab": "The slab has 14 atomic layers, and was built at the bulk's r²SCAN+rVV10 lattice constants. Its lowest two layers are held, as is the underside's ending of H. The top's reconstruction and cover were chosen, and weren't tested against others. The dopant was relaxed from the lattice's sites. No other form, such as an interstitial, was searched for. For this record DFT relaxed all but the 32 held atoms of the slab's 136 (PbGe₁₁₁H₂₄), in a periodic cell of 11.31 by 11.31 Å at 90° (1.28 nm²) that is 32.5 Å high.", "dft": "Plane-wave PAW DFT in our DFT code, with a cutoff of 510 eV (around which the plane waves fade out), a 2×2 mesh of k-points shifted from Γ by 0.5 and 0.5 of a step, Gaussian smearing of 0.02 eV and a dipole correction. Structures were converged on r²SCAN+rVV10's own forces, to 0.03 eV/Å unless a doubt says otherwise, by our optimiser, in which a learned potential only chooses the next point. Each energy is then a single point with a search for lower electronic states, magnetic ones included. The values in HSE06-D3(BJ), rev-vdW-DF2 and RPBE are such single points on r²SCAN+rVV10's structures, and not those methods' own minima or saddles. RPBE has no dispersion term, so can put a state that dispersion binds, as it does a large adsorbed molecule, far too high.", "search": "Each slab was relaxed by DFT from the built lattice, with no search for rebuilt forms, so a lower form may exist."}, "known_errors": ["This sort of step missed our check against measurements. Against 6 measured segregation enthalpies on Si(001) and Ge(001), r²SCAN+rVV10 was off by 0.29 eV on average (53% of their mean size), and too low in 4. On the same structures the error was 0.30 eV (53%) in HSE06-D3(BJ), 0.26 eV (47%) in rev-vdW-DF2, 0.28 eV (51%) in RPBE. Of 9 differences over 0.3 eV between those cases, r²SCAN+rVV10 had the right sign in 8, and was off by 0.39 eV (72%) on average. The references are all one laboratory's, from growth that may not have reached equilibrium, and no compound was checked.", "On our structures, mostly of non-metals, VASP's single points repeated 133 of r²SCAN+rVV10's barriers to 0.008 eV on average (1% of their mean size), and 159 reaction energies to 0.012 eV (1%). A finer k-mesh moved such values by under 0.01 eV on average (under 1%), and by 0.17 eV at most.", "Segregation energies can depend more on the k-mesh than that average, where the dopant gives a carrier. A dopant can also give its carrier to the surface's own states, and its energy then needn't have levelled off by the deep reference's layer.", "Energies are electronic ones, extrapolated to no smearing, with no zero-point, thermal or entropy terms and no spin–orbit coupling. They hold for this slab and coverage, and the slab's size wasn't varied for this case."], "values": [{"quantity": "segregation energy to the top atomic layer", "definition": "The neutral slab's energy with the Pb atom there, less that with it in the ninth atomic layer, so it's negative where the shallower site is favoured. There is one Pb atom to 128 Å² of the face, so neither state is the dilute bulk's. In a covered site the Pb atom starts bonded to that site's H.", "eV": {"r²SCAN+rVV10": -0.04, "HSE06-D3(BJ)": 0.02, "rev-vdW-DF2": -0.07, "RPBE": -0.08}, "agreement": "The slab's 3 methods with dispersion lie on both sides of zero, and span 0.09 eV. RPBE, without dispersion, has the same sign as r²SCAN+rVV10."}, {"quantity": "segregation energy to the second atomic layer", "definition": "As for the value before, at this site.", "eV": {"r²SCAN+rVV10": -0.18, "HSE06-D3(BJ)": -0.13, "rev-vdW-DF2": -0.17, "RPBE": -0.16}, "agreement": "The slab's 3 methods with dispersion agree on the sign, and span 0.05 eV, or 28% of r²SCAN+rVV10's value. RPBE, without dispersion, has the same sign as r²SCAN+rVV10."}, {"quantity": "segregation energy to the third atomic layer (between the dimer rows)", "definition": "As for the value before, at this site.", "eV": {"r²SCAN+rVV10": -0.28, "HSE06-D3(BJ)": -0.25, "rev-vdW-DF2": -0.24, "RPBE": -0.24}, "agreement": "The slab's 3 methods with dispersion agree on the sign, and span 0.04 eV, or 14% of r²SCAN+rVV10's value. RPBE, without dispersion, has the same sign as r²SCAN+rVV10."}, {"quantity": "segregation energy to the third atomic layer (under a dimer row)", "definition": "As for the value before, at this site.", "eV": {"r²SCAN+rVV10": 0.11, "HSE06-D3(BJ)": 0.14, "rev-vdW-DF2": 0.08, "RPBE": 0.08}, "agreement": "The slab's 3 methods with dispersion agree on the sign, and span 0.06 eV, or 55% of r²SCAN+rVV10's value. RPBE, without dispersion, has the same sign as r²SCAN+rVV10."}, {"quantity": "segregation energy to the fourth atomic layer (between the dimer rows)", "definition": "As for the value before, at this site.", "eV": {"r²SCAN+rVV10": -0.18, "HSE06-D3(BJ)": -0.17, "rev-vdW-DF2": -0.16, "RPBE": -0.16}, "agreement": "The slab's 3 methods with dispersion agree on the sign, and span 0.02 eV, or 11% of r²SCAN+rVV10's value. RPBE, without dispersion, has the same sign as r²SCAN+rVV10."}, {"quantity": "segregation energy to the fourth atomic layer (under a dimer row)", "definition": "As for the value before, at this site.", "eV": {"r²SCAN+rVV10": 0.17, "HSE06-D3(BJ)": 0.17, "rev-vdW-DF2": 0.14, "RPBE": 0.15}, "agreement": "The slab's 3 methods with dispersion agree on the sign, and span 0.03 eV, or 18% of r²SCAN+rVV10's value. RPBE, without dispersion, has the same sign as r²SCAN+rVV10."}, {"quantity": "segregation energy to the sixth atomic layer", "definition": "As for the value before, at this site.", "eV": {"r²SCAN+rVV10": -0.01, "HSE06-D3(BJ)": -0.01, "rev-vdW-DF2": -0.02, "RPBE": -0.02}, "agreement": "The slab's 3 methods with dispersion agree on the sign, and span 0.01 eV."}], "states": {"about": "All of these are r²SCAN+rVV10's, unless a key names another method. An atom's number is its place in the cell, and a bonded neighbour is any atom within about 1.3 times the sum of the covalent radii, which at a saddle can be a mere contact. Bader's charges are left out where their basins were doubtful, and on a slab with covalent bonds between like atoms, where their signs can mislead. Löwdin's are on another scale, and are too positive by the electrons that their orbitals miss, as their mean shows. A slab's gap and edges are those of the whole thin slab at its k-points, surface states and underside included, so they aren't the material's own. Those points omit Γ, so they can overstate even the slab's gap, and serve only to compare states. The dipole is the whole cell's, and is positive where its positive end is on top.", "each": [{"state": "Pb in the top atomic layer", "formula": "PbGe₁₁₁H₂₄", "forms_relaxed_by_dft": 1, "bonded_neighbours_Å": {"Pb6": "H135 1.78, Ge12 2.67, Ge13 2.67, Ge8 2.74"}, "loewdin_charges_e": {"Pb6": 0.25, "mean of all atoms": 0.03}, "gap_eV": {"r²SCAN+rVV10": 0.97, "HSE06-D3(BJ)": 1.33}, "band_edges_from_the_vacuum_eV": {"r²SCAN+rVV10": {"highest_filled": -4.61, "lowest_empty": -3.64}, "HSE06-D3(BJ)": {"highest_filled": -4.75, "lowest_empty": -3.42}}, "dipole_e_Å": 0.07, "positions_Å": "Pb6 6.17 6.17 25.50; Ge8 8.10 8.10 25.29; Ge12 7.20 4.24 23.96; Ge13 4.24 7.20 23.96; H135 5.73 5.73 27.17"}, {"state": "Pb in the second atomic layer", "formula": "PbGe₁₁₁H₂₄", "forms_relaxed_by_dft": 1, "bonded_neighbours_Å": {"Pb12": "Ge6 2.66, Ge4 2.66, Ge20 2.68, Ge22 2.70"}, "loewdin_charges_e": {"Pb12": 0.17, "mean of all atoms": 0.03}, "gap_eV": {"r²SCAN+rVV10": 0.96, "HSE06-D3(BJ)": 1.31}, "band_edges_from_the_vacuum_eV": {"r²SCAN+rVV10": {"highest_filled": -4.59, "lowest_empty": -3.63}, "HSE06-D3(BJ)": {"highest_filled": -4.73, "lowest_empty": -3.42}}, "dipole_e_Å": 0.1, "positions_Å": "Ge4 9.24 3.29 25.42; Ge6 6.12 6.41 25.42; Pb12 7.06 4.23 24.22; Ge20 5.55 2.72 22.60; Ge22 8.49 5.66 22.43"}, {"state": "Pb in the third atomic layer (between the dimer rows)", "formula": "PbGe₁₁₁H₂₄", "forms_relaxed_by_dft": 1, "bonded_neighbours_Å": {"Pb20": "Ge9 2.66, Ge12 2.66, Ge26 2.67, Ge27 2.67"}, "loewdin_charges_e": {"Pb20": 0.2, "mean of all atoms": 0.03}, "gap_eV": {"r²SCAN+rVV10": 0.92, "HSE06-D3(BJ)": 1.28}, "band_edges_from_the_vacuum_eV": {"r²SCAN+rVV10": {"highest_filled": -4.56, "lowest_empty": -3.63}, "HSE06-D3(BJ)": {"highest_filled": -4.7, "lowest_empty": -3.42}}, "dipole_e_Å": 0.1, "positions_Å": "Ge9 4.05 1.22 24.14; Ge12 7.26 4.44 24.14; Pb20 5.66 2.83 22.76; Ge26 7.15 1.33 21.14; Ge27 4.16 4.32 21.14"}, {"state": "Pb in the third atomic layer (under a dimer row)", "formula": "PbGe₁₁₁H₂₄", "forms_relaxed_by_dft": 1, "bonded_neighbours_Å": {"Pb22": "Ge28 2.62, Ge30 2.62, Ge12 2.66, Ge14 2.66"}, "loewdin_charges_e": {"Pb22": 0.15, "mean of all atoms": 0.03}, "gap_eV": {"r²SCAN+rVV10": 0.92, "HSE06-D3(BJ)": 1.28}, "band_edges_from_the_vacuum_eV": {"r²SCAN+rVV10": {"highest_filled": -4.59, "lowest_empty": -3.67}, "HSE06-D3(BJ)": {"highest_filled": -4.73, "lowest_empty": -3.45}}, "dipole_e_Å": 0.07, "positions_Å": "Ge12 7.06 4.23 24.19; Ge14 9.91 7.08 24.19; Pb22 8.49 5.66 22.45; Ge28 10.00 4.14 20.94; Ge30 6.97 7.17 20.94"}, {"state": "Pb in the fourth atomic layer (between the dimer rows)", "formula": "PbGe₁₁₁H₂₄", "forms_relaxed_by_dft": 1, "bonded_neighbours_Å": {"Pb27": "Ge38 2.65, Ge35 2.65, Ge21 2.65, Ge20 2.65"}, "loewdin_charges_e": {"Pb27": 0.17, "mean of all atoms": 0.03}, "gap_eV": {"r²SCAN+rVV10": 0.94, "HSE06-D3(BJ)": 1.29}, "band_edges_from_the_vacuum_eV": {"r²SCAN+rVV10": {"highest_filled": -4.57, "lowest_empty": -3.64}, "HSE06-D3(BJ)": {"highest_filled": -4.72, "lowest_empty": -3.42}}, "dipole_e_Å": 0.1, "positions_Å": "Ge20 5.76 2.73 22.83; Ge21 2.73 5.76 22.83; Pb27 4.24 4.24 21.26; Ge35 2.77 2.77 19.62; Ge38 5.72 5.72 19.62"}, {"state": "Pb in the fourth atomic layer (under a dimer row)", "formula": "PbGe₁₁₁H₂₄", "forms_relaxed_by_dft": 1, "bonded_neighbours_Å": {"Pb30": "Ge22 2.61, Ge24 2.61, Ge38 2.62, Ge40 2.62"}, "loewdin_charges_e": {"Pb30": 0.16, "mean of all atoms": 0.03}, "gap_eV": {"r²SCAN+rVV10": 0.93, "HSE06-D3(BJ)": 1.29}, "band_edges_from_the_vacuum_eV": {"r²SCAN+rVV10": {"highest_filled": -4.6, "lowest_empty": -3.66}, "HSE06-D3(BJ)": {"highest_filled": -4.74, "lowest_empty": -3.45}}, "dipole_e_Å": 0.08, "positions_Å": "Ge22 8.59 5.55 22.52; Ge24 5.55 8.59 22.52; Pb30 7.07 7.07 21.04; Ge38 5.51 5.51 19.64; Ge40 8.63 8.63 19.64"}, {"state": "Pb in the sixth atomic layer", "formula": "PbGe₁₁₁H₂₄", "forms_relaxed_by_dft": 1, "bonded_neighbours_Å": {"Pb44": "Ge52 2.63, Ge38 2.63, Ge36 2.63, Ge54 2.64"}, "loewdin_charges_e": {"Pb44": 0.17, "mean of all atoms": 0.03}, "gap_eV": {"r²SCAN+rVV10": 0.93, "HSE06-D3(BJ)": 1.28}, "band_edges_from_the_vacuum_eV": {"r²SCAN+rVV10": {"highest_filled": -4.57, "lowest_empty": -3.64}, "HSE06-D3(BJ)": {"highest_filled": -4.71, "lowest_empty": -3.42}}, "dipole_e_Å": 0.09, "positions_Å": "Ge36 8.55 2.69 19.86; Ge38 5.52 5.72 19.86; Pb44 7.04 4.21 18.33; Ge52 5.55 2.73 16.76; Ge54 8.59 5.76 16.84"}, {"state": "Pb in the ninth atomic layer", "formula": "PbGe₁₁₁H₂₄", "forms_relaxed_by_dft": 1, "bonded_neighbours_Å": {"Pb70": "Ge59 2.63, Ge77 2.63, Ge76 2.63, Ge62 2.64"}, "loewdin_charges_e": {"Pb70": 0.17, "mean of all atoms": 0.03}, "gap_eV": {"r²SCAN+rVV10": 0.93, "HSE06-D3(BJ)": 1.28}, "band_edges_from_the_vacuum_eV": {"r²SCAN+rVV10": {"highest_filled": -4.56, "lowest_empty": -3.63}, "HSE06-D3(BJ)": {"highest_filled": -4.7, "lowest_empty": -3.42}}, "dipole_e_Å": 0.09, "positions_Å": "Ge59 4.14 4.14 15.59; Ge62 7.18 7.18 15.65; Pb70 5.67 5.67 14.10; Ge76 7.18 4.15 12.57; Ge77 4.15 7.18 12.57"}]}, "run_times": ["r²SCAN+rVV10 relaxation in our DFT code, with the learned potential PET-MAD choosing the steps, 8 runs (136 atoms): 129 to 407 s each on 16 vCPUs (AMD EPYC, Intel Xeon).", "r²SCAN+rVV10 single point in our DFT code, with a search for lower electronic states, 8 runs (136 atoms): 413 to 1,223 s each on 16 vCPUs (AMD EPYC, AMD EPYC 9755, Intel Xeon, Intel Xeon 6975P-C, Intel Xeon Platinum 8488C).", "rev-vdW-DF2 single point in our DFT code, with a search for lower electronic states, 8 runs (136 atoms): 277 to 572 s each on 16 vCPUs (AMD EPYC, AMD EPYC 9755, Intel Xeon 6975P-C).", "RPBE single point in our DFT code, with a search for lower electronic states, 8 runs (136 atoms): 241 to 604 s each on 16 vCPUs (AMD EPYC, AMD EPYC 9755, Intel Xeon, Intel Xeon 6975P-C).", "HSE06-D3(BJ) single point in our DFT code, with a search for lower electronic states, 8 runs (136 atoms): 36 to 37 s each on one H100."]}